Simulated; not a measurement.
{"formula": "K3NbS4", "space_group": "Pnma", "property": "refractive index and optical absorption", "method": {"name": "r²SCAN+rVV10 by independent particles, moved to HSE06's gap, without excitons, local fields, phonons or spin–orbit coupling", "program": "dft", "known_error": "In our tests on 54 crystals with direct gaps over 1.2 eV, it missed the refractive index measured below the gap by 3% on average, while Abbe numbers were about a quarter too high, and absorption near the edge was often only half the measured."}, "notes": ["The onsets share the error of HSE06's gap. In our tests on 150 semiconductors to which it gave 1 to 4 eV, HSE06 missed the measured gap by 0.3 eV on average, and was up to about 1 eV too narrow in ionic ones.", "The remaining notes are on the crystal's structure and ground state.", "The gap in r²SCAN+rVV10 is typically 20 to 30% too narrow, by our tests."], "values": {"refractive_index_at_long_wavelengths": 2.09, "electronic_permittivity": 4.35, "refractive_index_at_589_nm": 2.21, "refractive_index_at_589_nm_by_polarisation": {"along a": 2.21, "along b": 2.23, "along c": 2.19}, "birefringence_at_long_wavelengths": 0.034, "birefringence_at_589_nm": 0.043, "abbe_number": 11, "onset_of_direct_absorption_at_1_per_μm_eV": 3.52, "onset_above_band_gap_eV": 0.21, "onset_of_direct_absorption_at_10_per_μm_eV": 3.62, "direct_absorption_at_589_nm_per_μm": 0, "efficiency_of_an_ideal_solar_cell_0.5_μm_thick_by_direct_absorption_percent": 1.2}, "structure": {"cell": {"a": 9.24, "b": 10.614, "c": 9.349}, "sites": [["K", "4c", 0.1346, 0.25, 0.0827], ["K", "8d", 0.0564, 0.5443, 0.289], ["Nb", "4c", 0.2138, 0.25, 0.5139], ["S", "4c", 0.1916, 0.25, 0.7561], ["S", "4c", 0.4879, 0.25, 0.0852], ["S", "8d", 0.1661, 0.5726, 0.9479]], "relaxed_in": "r²SCAN+rVV10", "starting_structure": "a calculated one from the Materials Project"}, "ground_state": {"method": "r²SCAN+rVV10", "program": "dft", "energy_above_hull_meV_per_atom": 0, "magnetic_order": "none"}, "notes_on_the_results": {"notes": ["Every transition is moved up by 0.63 eV, which makes the least direct gap 3.31 eV, as in HSE06. That is also its band gap.", "The transition across r²SCAN+rVV10's least direct gap, at Γ, is forbidden or nearly so: its Kane energy 2|p|²/m is under 0.01 eV. The first transition at that point whose mean Kane energy is 1 eV or more lies 0.65 eV higher.", "Some polarisation reaches 1 per μm at 3.49 eV, and at 3.57 eV all of them do, a spread of 0.08 eV. By axis, it is first reached at 3.55 eV along a, 3.49 eV along b and 3.57 eV along c.", "Up to 10 eV, the mean ε₂, smoothed, has 5 peaks, of which the lowest in energy and the most prominent are 6.8 at 4.0 eV, 6.6 at 4.9 eV, 4.6 at 5.8 eV and 5.2 at 6.7 eV."]}, "run_times": {"this_property": ["HSE06 single point with band energies (32 atoms, 8 k-points, bands at 4 k-points): 49 s on 32 vCPUs (AMD EPYC).", "r²SCAN+rVV10 single point with independent-particle optics, 2 runs (32 atoms, 3×3×3 k-mesh): 25 s (1 k-point for the optics, 88 empty bands) and 8.2 min (182 empty bands) on 16 vCPUs (AMD EPYC).", "Together these used 2.7 vCPU-hours."]}}